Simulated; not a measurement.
{"formula": "Mg3CrTa3N8", "space_group": "R-3m", "property": "magnetic ordering temperature, exchange couplings and magnons", "method": {"name": "r²SCAN fit to collinear orders' energies, with a classical Monte Carlo", "program": "The DFT code and UppASD 6.0.2", "known_error": "On insulators in our tests, it came within a quarter of the measured ordering temperature for 8 of 17, and was mostly too high."}, "notes": ["These values belong to the calculated collinear order, which may well not be the real one, and another order would have others.", "The couplings are from the energies of collinear orders, with the relaxed crystal held. 6 runs were made, in cells of up to 30 atoms. The k-meshes have 60 to 64 points.", "They are fitted to E = −Σ J e·e over pairs of unit vectors, so a positive J favours parallel spins. There are 3 couplings, out to 8.7 Å, which take in those of longer bonds. They have as many terms as there are energies, so nothing tests the fit.", "The model leaves out anisotropy, which can hold a collinear order against a small gain.", "The Curie–Weiss temperature is much rougher than an ordering temperature, and can have the wrong sign where couplings compete.", "A coupling's neighbours are the number of such pairs that an atom of its first site has, on average.", "With the same couplings, quantum spins S would have mean-field and Curie–Weiss temperatures (S + 1)/S times as large as these classical ones.", "For Cr, Mn, Fe and Ni, r²SCAN's couplings are about 1.2 to 2.2 times too strong (judging by Alaei et al., arXiv:2504.15764). Classical spins order too low, which partly hides that in the temperature.", "The values leave out spin–orbit coupling.", "The remaining notes are on the crystal's structure and ground state.", "A non-collinear magnetic order, of which none was calculated, may be lower.", "r²SCAN can choose the wrong magnetic order, or give one to a crystal that really has none."], "caution": "Some of these results are doubtful; see the notes after them.", "values": {"neel_temperature_K": null, "mean_field_temperature_K": null, "curie_weiss_temperature_K": -136, "model_keeps_the_order": false, "magnon_bandwidth_meV": null, "mean_spins_with_what_they_induce_μB": {"Cr": 3.0}, "chief_couplings": [{"pair": "Cr–Cr", "distance_Å": 6.09, "neighbours": 6, "spins": "67% opposed", "J_meV": -4.67}, {"pair": "Cr–Cr", "distance_Å": 6.16, "neighbours": 6, "spins": "67% opposed", "J_meV": -1.23}, {"pair": "Cr–Cr", "distance_Å": 8.66, "neighbours": 6, "spins": "parallel", "J_meV": 0.05}]}, "structure": {"cell": {"a": 6.093, "c": 15.155}, "sites": [["Mg", "9d", 0.5, 0, 0.5], ["Cr", "3a", 0, 0, 0], ["Ta", "9e", 0.5, 0, 0], ["N", "6c", 0, 0, 0.2538], ["N", "18h", 0.1659, 0.8341, 0.0735]], "relaxed_in": "r²SCAN", "starting_structure": "a calculated one from the Alexandria database"}, "ground_state": {"method": "r²SCAN", "program": "dft", "energy_above_hull_meV_per_atom": 83, "magnetic_order": "antiferromagnetic"}, "notes_on_the_results": {"notes": ["All of one atom's couplings add up to: Cr +12.1 meV. In such a sum each counts as positive where it favours this order. In the model, parallel spins lie 24 meV per spin above this order, with the structure held.", "Cooled in UppASD, the model ends in a spiral or canted state, 1.1 meV per spin below this order. That gain is 15.9% of the cooled state's energy. In that state the Cr–Cr pairs at 6.09 Å that are parallel in this order have a mean cosine of −0.14, and the Cr–Cr pairs at 6.09 Å that are opposed in this order have a mean cosine of −0.65.", "In a classical Monte Carlo (UppASD) the cooled state orders at 19 K, against 56 K in mean field. Since that state isn't the collinear order that was calculated, neither of its temperatures is given as a value. In one direction the order has next to no stiffness, so the Monte Carlo's figure depends much on the shape of the sample that was simulated, and isn't given as a value.", "The remaining notes are on the crystal's structure and ground state.", "Without a U, the gap in r²SCAN of a compound with moments on an open d shell can be several times too narrow."]}, "run_times": {"this_property": ["r²SCAN single point, 6 runs (30 atoms, spin-polarised): from 8 s (64 k-points) to 17 s (60 k-points) on 16 vCPUs, summing to 67 s.", "UppASD, classical Heisenberg Monte Carlo temperature scan with the model's ground state (2 spins and 18 couplings per cell, supercells of some thousands of spins): 42 s on 16 vCPUs (AMD EPYC).", "Together these used 29 vCPU-minutes."]}}